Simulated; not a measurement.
{"material": "amorphous Sb₅₇Te₄₃", "nominal_atomic_percent": {"Sb": 57.0, "Te": 43.0}, "how_its_cells_were_made": "A learned potential (a NEP) cooled 6 melts of about 100 atoms (starting temperature 1200 K) at 0.7 to 6.3 K/ps, under 0.3 GPa, and another, PET-MAD, annealed them. VASP, in r²SCAN+rVV10 without spin, then relaxed each glass's atoms and volume at 0 K. The melts were cooled under a load, which was chosen to bring six trial glasses near their measured densities. So fast a quench leaves more disorder than a real glass has, and the composition may really crystallise or unmix.", "cell": "Number 6 of 6. One cell's values scatter about the glass's.", "atoms_in_the_cell": {"Sb": 58, "Te": 44}, "structure": {"method": "A learned potential's quench, last relaxed in r²SCAN+rVV10 by our DFT code.", "cubic_cell_side_angstrom": 15.199, "positions_angstrom": {"Sb": [[9.71, 9.07, 4.85], [2.83, 5.61, 14.49], [11.85, 4.01, 1.51], [3.98, 12.27, 5.01], [13.72, 4.05, 14.28], [5.65, 9.91, 9.11], [14.91, 3.44, 7.66], [5.92, 0.43, 7.41], [4.14, 13.46, 8.28], [3.29, 3.39, 6.25], [7.37, 5.69, 15.07], [1.18, 14.9, 7.09], [12.12, 7.59, 12.07], [9.75, 13.59, 0.67], [10.19, 0.77, 8.55], [2.68, 13.77, 13.9], [8.34, 7.19, 2.19], [1.52, 1.57, 15.02], [9.12, 6.14, 10.75], [14.94, 12.65, 8.27], [5.94, 6.12, 8.68], [8.01, 0.42, 2.97], [11.31, 8.5, 8.53], [0.46, 8.06, 9.38], [10.84, 10.89, 6.83], [4.83, 5.31, 1.35], [1.64, 0.31, 2.58], [10.19, 1.64, 4.49], [2.54, 8.33, 0.33], [2.55, 0.35, 9.58], [9.48, 13.51, 11.87], [13.36, 12.44, 12.32], [5.49, 12.38, 10.63], [9.8, 9.16, 13.89], [6.94, 9.7, 5.51], [3.84, 9.9, 6.68], [0.87, 9.28, 13.35], [6.55, 11.85, 3.7], [0.82, 4.18, 0.87], [6.49, 0.36, 14.86], [11.24, 11.59, 14.3], [6.06, 2.47, 3.52], [7.37, 3.96, 9.98], [13.71, 0.82, 10.62], [3.43, 2.86, 12.81], [3.46, 5.41, 10.05], [4.2, 0.89, 5.05], [8.29, 2.06, 13.25], [3.66, 7.06, 5.05], [11.22, 5.31, 5.5], [7.57, 13.98, 5.32], [12.4, 7.36, 3.82], [7.68, 9.61, 0.64], [2.58, 11.17, 2.69], [6.87, 7.97, 11.44], [13.0, 10.45, 1.07], [12.55, 4.93, 8.62], [12.49, 12.5, 3.1]], "Te": [[0.57, 2.86, 10.3], [10.34, 13.97, 5.64], [14.14, 1.19, 13.87], [3.92, 13.63, 1.22], [14.28, 1.13, 3.86], [10.58, 0.3, 13.68], [9.9, 11.08, 2.63], [1.4, 8.96, 4.48], [1.75, 6.0, 7.78], [0.5, 13.05, 3.39], [9.16, 4.41, 3.84], [13.62, 10.09, 10.82], [5.77, 8.32, 14.09], [13.7, 0.73, 7.62], [0.39, 7.84, 2.12], [3.02, 8.07, 10.94], [4.6, 2.49, 1.04], [13.97, 7.5, 14.25], [12.17, 1.04, 2.05], [11.37, 2.69, 10.41], [4.44, 2.43, 8.98], [7.74, 11.37, 7.88], [11.13, 7.07, 1.26], [10.45, 5.33, 13.07], [13.29, 10.88, 5.3], [13.7, 4.72, 3.66], [2.45, 4.79, 3.78], [13.54, 7.5, 7.08], [14.06, 5.81, 10.88], [11.67, 13.37, 10.07], [9.31, 7.04, 7.08], [7.97, 0.07, 10.21], [5.39, 8.26, 3.1], [8.71, 2.58, 6.99], [8.7, 3.17, 0.65], [5.91, 4.23, 12.47], [4.71, 0.24, 12.58], [1.81, 10.71, 8.61], [7.41, 12.83, 14.5], [5.77, 4.85, 6.13], [3.83, 11.42, 12.75], [0.57, 13.53, 10.84], [8.71, 10.14, 11.48], [0.04, 11.6, 14.83]]}}, "density": {"method": "The volume that VASP's r²SCAN+rVV10 gave after the learned potential's quench.", "known_error": "It was about 4% under the measured density in 32 chalcogenide glasses and films.", "g_per_cm3": 5.99}, "thermal_conductivity": {"method": "Calculated by the harmonic theory of Allen and Feldman, in r²SCAN+rVV10 without spin, by our plane-wave PAW DFT code. That relaxed the cell's atoms again at its volume, to 0.003 eV/Å, and found its force constants by perturbation theory, at 300 eV and Γ. They were interpolated to 4×4×4 wavevectors. The long-ranged forces of the Born charges are left out in this cell, where the filled and empty levels at that k-point, which may be a defect's, lie within 0.5 eV, and the levels there are smeared by 0.05 eV. A mode's diffusivity sums its couplings to the others by the heat flux, and we gave that sum's delta function a Gaussian's standard deviation of 0.27 meV, which is four spacings of the lower half of the modes. The modes have Bose–Einstein statistics, and the structure is frozen at every temperature. Anharmonicity, the long free paths of sound waves, any electrons' heat and a film's interfaces are left out.", "known_error": "It usually reads low, and it failed its check on changes. For about 35 chalcogenide glasses and films at room temperature, it gave a median of about 0.75 of the measured value, and 0.6 to 1.15 for eight in ten. Most bulk selenides read about 0.7, as did Ge₂Sb₂Te₅, the best-measured film, while one laboratory's films and two Te-rich glasses mostly read high. It followed the changes among bulk Ge–Ga–Se glasses, but among like tellurides it did worse than assuming none. Other temperatures are unchecked, and many such glasses soften or crystallise below 600 K.", "at_300_k_w_per_m_k": 0.166, "along_x_y_and_z_at_300_k_w_per_m_k": [0.163, 0.18, 0.154], "by_temperature_w_per_m_k": {"100 K": 0.155, "150 K": 0.161, "200 K": 0.164, "250 K": 0.165, "300 K": 0.166, "400 K": 0.166, "500 K": 0.167, "600 K": 0.167}}, "notes_on_the_results": {"remarks": ["5 of the 6 melts showed Bragg peaks at first, and ended amorphous only when cooled again, faster."]}, "run_times": ["r²SCAN+rVV10 relaxation, perturbation theory and Allen–Feldman sums in our DFT code (102 atoms): 3,297 s on 16 vCPUs (AMD EPYC)."]}